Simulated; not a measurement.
{"material": "amorphous SiO₂/largely crystalline HfO₂ with an oxide layer of Eu, at 3.6×10¹⁴ cations/cm²", "family": "thinner and thicker dipole layers between amorphous silica and largely crystalline hafnia", "design": {"dopant": "Eu", "codopant": null, "share": 50, "cations": 4}, "added_cations_1e14_per_cm2": {"Eu": 3.63}, "method": "Learned potentials made this structure. NEP89 quenched the two films, and PET-MAD relaxed them, and then, with every mass set to 25 u, melted the middle of the stack at 5000 K, held it at 3200 K for 4.5 ps, cooled it to 1400 K in 9 ps and then to 100 K, and relaxed it. r²SCAN in VASP at 420 eV (PAW, Γ point, dipole correction) then relaxed it for up to 12 steps, towards 0.12 eV/Å. Atoms tagged 0 stayed where the potentials put them, and those tagged 2 moved as one body. A threshold shift is the vacuum step of a blank, which is the same stack with a layer of HfO₂, less this stack's. The learned potential is poor for open 4f shells, so it melted Y in place of Eu, and only the DFT relaxation tells the two apart. There Eu is trivalent, with its 4f electrons held in the core, so their levels are left out of the gap. Our DFT code has no PAW file of Eu, Gd or Yb with 4f in the core, so VASP calculated these cells. The undoped ones are our DFT code's. The blank's layer has as many cations as this one. What HSE06 adds to the blank is taken from a blank with eight. No cell was tested for whether bonds still join the silica to the hafnia.", "check_against_measurements": "At this dose the method failed its check. With La, Al and Y, mean shifts from the blank were 0.165 V off, where predicting no shift gives 0.166, though the three came out in the measured order. From the stack with no layer, which wasn't the check's zero, they were 0.05 V off. The measured values were interpolated or scaled from other doses, and the other elements and quantities are unchecked at this one. No measured shift was compared for Eu.", "limits": "There is no silicon channel, gate metal or fixed charge, and the layer was put at the interface by hand. The potentials have no explicit long-range electrostatics. PET-MAD's energies favour large dipoles more than r²SCAN's do, so it probably exaggerates differences between layers. The slab's free faces can set its gap. The melt's height is fixed by an assumed volume for each oxide, which the added thickness mostly repeats.", "note": "This is one small glass. Its step scatters from glass to glass by 0.6 to 1.2 V, depending on the layer, so only the mean of many is a prediction. A state's shares are of its weight inside VASP's PAW spheres, and another division would give other shares.", "zero_of_the_shifts": "The blank only adds HfO₂ to HfO₂, which should shift nothing, yet its vacuum step lies 0.21 ± 0.05 V from that of the stack with no layer, for an unknown cause. So the zero of these shifts is unsure by about that much, and those from the blank were mostly more negative than the measured ones.", "threshold_shift_of_all_cells_V": {"mean": -0.26, "standard_error": 0.078, "cells": 127, "mean_from_the_stack_with_no_layer": -0.049}, "r2SCAN": {"vacuum_step_hafnia_less_silica_eV": 0.126, "slab_gap_eV": 3.832, "highest_filled_state_shares": {"O": 0.94, "Si": 0.0, "Hf": 0.06, "Eu": 0.0}, "lowest_empty_state_shares": {"O": 0.47, "Si": 0.27, "Hf": 0.14, "Eu": 0.11}, "threshold_shift_V": -1.573, "largest_force_left_eV_per_angstrom": 0.32, "dopants": {"Eu": {"effective_coordination_number": 5.46, "oxygen_bond_angstrom": 2.316, "share_of_its_oxygens_on_Si": 0.39, "share_of_its_oxygens_on_Hf": 0.67}}, "Si_O_Si_bridges": 46, "oxygens_on_one_Si": 5, "O_O_bonds": 0}, "structure_from_the_learned_potentials": {"cell_angstrom": [10.5, 10.5, 28.0], "elements": "O Si O O O O Si O O O Si O O Si O O Si Si Si O O Si O O O Si Si O Si O O O Si O O Si Si O O Si O Si O Si O O O O Si Si O O Si O O Si O O Si O O O O O O O Si O O O Si O O O Hf O O O O O Hf O O Hf O O Hf O O O Hf O O O Hf O O O Hf O Hf O O O O O O O O O O O Hf O O Hf Hf Hf O O Hf O O Hf Hf Hf Hf Hf Hf Hf O O O Hf Hf Hf O O O O O O Hf O O O Eu O Eu Eu O Eu O O", "tags": "0100100010110011011101001011001101001001100010000001001000010111011011111122122211121122122121122121112221121222221121222221212221111111211112121111111111", "positions_angstrom": [[7.891, 5.193, 6.479], [8.067, 2.392, 11.544], [6.822, 0.282, 8.209], [1.609, 0.13, 8.16], [2.17, 1.584, 10.28], [0.536, 1.276, 6.038], [8.693, 3.921, 7.143], [8.406, 7.182, 8.18], [2.596, 7.939, 9.949], [0.491, 7.145, 8.073], [8.366, 4.996, 10.095], [7.993, 1.83, 9.987], [2.058, 3.404, 5.529], [9.74, 7.282, 9.119], [9.452, 6.2, 10.303], [6.835, 8.812, 10.203], [4.563, 2.6, 8.418], [2.481, 8.628, 11.424], [2.692, 5.017, 11.852], [6.872, 5.434, 10.628], [5.439, 8.671, 7.912], [10.338, 10.019, 10.678], [3.94, 5.146, 5.39], [1.858, 6.798, 5.8], [2.548, 5.416, 10.241], [4.308, 0.776, 6.089], [5.536, 6.202, 11.19], [1.352, 9.744, 11.283], [6.03, 9.64, 9.063], [7.02, 7.79, 6.006], [6.633, 6.02, 18.998], [4.175, 1.292, 12.257], [7.302, 1.797, 8.475], [9.941, 8.739, 9.743], [4.41, 7.724, 5.645], [0.564, 7.515, 6.476], [5.585, 9.172, 11.298], [9.622, 7.086, 5.848], [4.414, 2.258, 5.34], [3.366, 2.199, 11.158], [8.86, 2.232, 12.959], [1.221, 1.483, 8.962], [6.127, 2.892, 8.516], [3.434, 6.524, 6.126], [4.535, 10.415, 17.073], [3.928, 3.719, 7.463], [5.436, 10.142, 5.732], [4.317, 1.161, 7.681], [8.194, 6.815, 6.6], [3.628, 3.622, 5.874], [8.135, 2.38, 7.191], [4.03, 9.021, 11.933], [0.884, 2.815, 6.458], [3.536, 6.479, 7.736], [10.376, 0.907, 9.746], [1.424, 10.497, 6.538], [8.848, 4.271, 8.704], [2.868, 0.084, 5.801], [5.616, 8.594, 6.296], [8.723, 3.922, 11.259], [0.703, 9.109, 6.219], [5.947, 7.554, 12.06], [2.805, 3.423, 12.03], [4.938, 10.2, 10.096], [10.112, 3.799, 6.37], [4.251, 2.818, 9.97], [3.293, 6.591, 9.346], [1.507, 2.741, 7.975], [4.834, 6.654, 9.834], [9.316, 10.005, 11.902], [5.709, 1.16, 12.821], [2.308, 7.745, 12.771], [6.149, 1.243, 14.361], [4.898, 3.342, 18.012], [10.093, 0.592, 21.13], [8.346, 9.976, 20.843], [9.796, 8.597, 17.848], [6.594, 9.654, 22.655], [8.344, 7.252, 20.651], [8.341, 2.002, 20.644], [1.266, 1.643, 18.446], [10.044, 0.8, 19.019], [7.459, 4.558, 14.328], [4.843, 8.506, 22.232], [0.926, 9.051, 15.215], [6.283, 10.112, 12.454], [1.342, 8.508, 22.236], [1.342, 4.729, 20.846], [3.086, 1.01, 19.022], [4.842, 9.977, 20.84], [8.342, 3.253, 22.23], [6.497, 2.293, 11.958], [8.344, 4.727, 20.844], [2.383, 8.503, 17.869], [7.025, 6.11, 15.43], [3.094, 1.961, 22.599], [3.098, 7.212, 22.608], [6.33, 7.829, 14.578], [6.593, 5.841, 21.134], [3.152, 7.496, 15.288], [10.054, 9.922, 16.392], [0.865, 3.443, 17.925], [4.841, 4.729, 20.844], [6.59, 7.213, 22.603], [6.592, 1.961, 22.597], [5.409, 5.688, 16.415], [1.461, 0.427, 16.823], [4.839, 7.253, 20.648], [3.072, 5.859, 18.902], [4.841, 2.002, 20.644], [10.089, 1.96, 22.602], [1.342, 9.978, 20.843], [3.092, 0.592, 21.128], [1.34, 7.255, 20.653], [9.348, 6.848, 13.768], [8.3, 1.702, 18.33], [8.344, 8.505, 22.234], [9.983, 4.648, 17.156], [3.092, 9.654, 22.656], [1.339, 2.005, 20.646], [4.841, 3.253, 22.229], [10.094, 9.652, 22.659], [10.09, 7.21, 22.612], [1.406, 6.934, 18.429], [10.092, 5.843, 21.137], [2.821, 9.454, 16.254], [1.341, 3.256, 22.232], [6.595, 0.59, 21.128], [3.092, 5.844, 21.136], [4.935, 5.267, 18.261], [9.379, 1.305, 16.604], [6.657, 0.747, 19.119], [8.447, 6.212, 16.792], [8.207, 7.424, 18.407], [4.34, 7.964, 13.816], [4.948, 1.433, 18.385], [6.592, 4.402, 22.657], [6.822, 1.266, 16.801], [6.975, 8.632, 17.348], [8.338, 3.536, 17.703], [9.893, 3.978, 15.278], [10.092, 4.401, 22.66], [6.273, 9.966, 15.971], [3.091, 4.402, 22.659], [8.363, 9.78, 15.142], [4.426, 9.65, 14.756], [8.254, 8.72, 13.231], [0.906, 6.139, 16.645], [9.58, 4.668, 13.298], [8.003, 2.404, 15.121], [4.304, 5.617, 12.182], [1.096, 6.975, 14.523], [10.032, 6.049, 18.945], [1.429, 5.338, 12.837]]}, "structure_after_r2SCAN": {"cell_angstrom": [10.5, 10.5, 28.0], "elements": "O Si O O O O Si O O O Si O O Si O O Si Si Si O O Si O O O Si Si O Si O O O Si O O Si Si O O Si O Si O Si O O O O Si Si O O Si O O Si O O Si O O O O O O O Si O O O Si O O O Hf O O O O O Hf O O Hf O O Hf O O O Hf O O O Hf O O O Hf O Hf O O O O O O O O O O O Hf O O Hf Hf Hf O O Hf O O Hf Hf Hf Hf Hf Hf Hf O O O Hf Hf Hf O O O O O O Hf O O O Eu O Eu Eu O Eu O O", "tags": "0100100010110011011101001011001101001001100010000001001000010111011011111122122211121122122121122121112221121222221121222221212221111111211112121111111111", "positions_angstrom": [[7.891, 5.193, 6.479], [8.045, 2.371, 11.52], [6.822, 0.282, 8.209], [1.609, 0.13, 8.16], [2.135, 1.589, 10.294], [0.536, 1.276, 6.038], [8.693, 3.921, 7.143], [8.406, 7.182, 8.18], [2.571, 7.956, 9.914], [0.491, 7.145, 8.073], [8.346, 5.006, 10.079], [7.985, 1.806, 9.97], [2.058, 3.404, 5.529], [9.74, 7.282, 9.119], [9.47, 6.182, 10.29], [6.823, 8.819, 10.212], [4.563, 2.6, 8.418], [2.447, 8.643, 11.392], [2.683, 5.028, 11.818], [6.872, 5.494, 10.608], [5.439, 8.671, 7.912], [10.304, 10.056, 10.636], [3.94, 5.146, 5.39], [1.858, 6.798, 5.8], [2.54, 5.418, 10.204], [4.308, 0.776, 6.089], [5.518, 6.221, 11.179], [1.306, 9.753, 11.249], [6.03, 9.64, 9.063], [7.02, 7.79, 6.006], [6.539, 6.039, 18.864], [4.137, 1.302, 12.243], [7.302, 1.797, 8.475], [9.915, 8.743, 9.735], [4.41, 7.724, 5.645], [0.564, 7.515, 6.476], [5.545, 9.186, 11.283], [9.622, 7.086, 5.848], [4.414, 2.258, 5.34], [3.338, 2.208, 11.154], [8.853, 2.228, 12.914], [1.221, 1.483, 8.962], [6.127, 2.892, 8.516], [3.434, 6.524, 6.126], [4.484, 10.44, 16.999], [3.928, 3.719, 7.463], [5.436, 10.142, 5.732], [4.317, 1.161, 7.681], [8.194, 6.815, 6.6], [3.628, 3.622, 5.874], [8.135, 2.38, 7.191], [3.987, 9.056, 11.886], [0.884, 2.815, 6.458], [3.536, 6.479, 7.736], [10.351, 0.924, 9.681], [1.424, 10.497, 6.538], [8.848, 4.271, 8.704], [2.868, 0.084, 5.801], [5.616, 8.594, 6.296], [8.66, 3.905, 11.213], [0.703, 9.109, 6.219], [5.889, 7.579, 12.054], [2.787, 3.437, 12.012], [4.928, 10.222, 10.068], [10.112, 3.799, 6.37], [4.223, 2.813, 9.957], [3.279, 6.606, 9.335], [1.507, 2.741, 7.975], [4.818, 6.684, 9.825], [9.254, 10.139, 11.82], [5.668, 1.174, 12.8], [2.298, 7.746, 12.727], [6.087, 1.265, 14.333], [4.801, 3.392, 17.897], [9.985, 0.602, 20.984], [8.237, 9.986, 20.697], [9.815, 8.526, 17.784], [6.485, 9.664, 22.509], [8.236, 7.263, 20.505], [8.233, 2.013, 20.498], [1.154, 1.667, 18.352], [9.943, 0.783, 18.895], [7.384, 4.65, 14.26], [4.734, 8.517, 22.086], [0.846, 9.092, 15.163], [6.233, 10.136, 12.429], [1.234, 8.518, 22.09], [1.234, 4.74, 20.7], [2.982, 1.048, 18.89], [4.734, 9.987, 20.694], [8.234, 3.264, 22.084], [6.467, 2.288, 11.92], [8.235, 4.738, 20.698], [2.346, 8.557, 17.804], [6.924, 6.16, 15.382], [2.986, 1.971, 22.453], [2.989, 7.223, 22.462], [6.25, 7.909, 14.569], [6.484, 5.852, 20.988], [3.116, 7.586, 15.268], [10.002, 9.933, 16.372], [0.743, 3.463, 17.871], [4.732, 4.739, 20.698], [6.481, 7.224, 22.457], [6.484, 1.972, 22.451], [5.298, 5.738, 16.331], [1.379, 0.444, 16.75], [4.731, 7.264, 20.502], [2.954, 5.912, 18.786], [4.732, 2.013, 20.498], [9.981, 1.97, 22.456], [1.234, 9.988, 20.697], [2.984, 0.602, 20.982], [1.231, 7.266, 20.507], [9.302, 6.902, 13.68], [8.205, 1.739, 18.237], [8.236, 8.516, 22.088], [9.908, 4.684, 17.093], [2.983, 9.664, 22.51], [1.231, 2.015, 20.5], [4.733, 3.264, 22.083], [9.986, 9.663, 22.513], [9.982, 7.221, 22.466], [1.284, 7.036, 18.339], [9.984, 5.854, 20.991], [2.757, 9.517, 16.2], [1.233, 3.266, 22.086], [6.486, 0.601, 20.982], [2.983, 5.854, 20.99], [4.813, 5.314, 18.174], [9.333, 1.316, 16.555], [6.547, 0.794, 18.999], [8.374, 6.237, 16.694], [8.149, 7.416, 18.326], [4.293, 8.047, 13.804], [4.84, 1.492, 18.299], [6.484, 4.412, 22.511], [6.772, 1.275, 16.725], [6.955, 8.673, 17.287], [8.232, 3.545, 17.525], [9.879, 4.029, 15.216], [9.984, 4.411, 22.514], [6.214, 10.002, 15.928], [2.982, 4.412, 22.513], [8.308, 9.815, 15.127], [4.323, 9.746, 14.661], [8.236, 8.787, 13.19], [0.851, 6.138, 16.617], [9.576, 4.71, 13.212], [7.972, 2.459, 15.094], [4.293, 5.591, 12.135], [1.033, 6.971, 14.525], [9.921, 6.043, 18.842], [1.406, 5.352, 12.767]]}, "run_times": ["melt and quench of 2 cells with the learned potential PET-MAD, 64 runs (154 atoms): 1,886 to 5,614 s each on 4 vCPUs (AMD EPYC, Intel Xeon).", "r²SCAN relaxation in VASP, 127 runs (154 atoms): 874 to 3,984 s each on 16 vCPUs (AMD EPYC, Intel Xeon).", "HSE06 single point in VASP, 4 runs (154 atoms): 1,485 to 1,872 s each on 16 vCPUs (AMD EPYC, Intel Xeon)."]}